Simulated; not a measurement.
{"formula": "Sc4NiIr2", "space_group": "R-3m", "property": "orbital make-up of the electronic states", "method": {"name": "r²SCAN, with Löwdin's projections of the states", "program": "our DFT code", "known_error": "In our tests on 61 crystals, our DFT code and VASP agreed within 0.05 eV on a centre and 1 point on a share nine times in ten, but another choice of orbitals often changes a share by 10 to 60% of itself, and typically moves a centre by 0.1 eV, or by 0.3 for an early metal's d and 0.7 for a metal's p."}, "notes": ["Our DFT code projects the states on free atoms' orbitals, made orthogonal by Löwdin's method, and our own script averages over energy, so counts and shares are approximate.", "A shell's centre is the mean energy of the middle 80% of its filled states, over all its element's atoms, and its marks are the means around their 10% and 90% points. Its count includes its share of the bonds, so a formally empty shell has one too.", "Energies are from the Fermi level, and states are counted down to −12 eV, or −17 for Sc 3d. A shell may have gaps between its marks, so its centre is a mean and needn't be a level. Weight in a distant band can pull a mark far out, and the centre too.", "Densities of states are of both spins, and are converged to about 5%, except beside narrow peaks and in dips. Those at the Fermi level are averaged over about 0.1 eV, so beside a steep edge they take in its tail.", "The rest of the states lies in shells that aren't named, such as most elements' outer s, or in no orbital, as between the atoms. Most metals' empty p shells aren't projected on, so their neighbours' counts and shares take in part of that weight.", "The d shell of Sc is wide enough to take in part of the neighbours' states, so its weight in the filled states and at the Fermi level can be too high.", "These states are calculated without spin–orbit coupling, which would split Ir 5d."], "structure": {"cell": {"a": 4.494, "c": 21.959}, "sites": [["Sc", "6c", 0, 0, 0.1266], ["Sc", "6c", 0, 0, 0.3775], ["Ni", "3a", 0, 0, 0], ["Ir", "6c", 0, 0, 0.2523]], "relaxed_in": "r²SCAN", "starting_structure": "a calculated one from the Alexandria database"}, "values": {"filled_shells": {"Sc 3d": {"electrons_per_atom": 1.9, "centre_eV": -2.27, "lower_mark_eV": -4.0, "upper_mark_eV": -0.3}, "Ni 3d": {"electrons_per_atom": 8.9, "centre_eV": -1.85, "lower_mark_eV": -3.2, "upper_mark_eV": -1.3}, "Ir 5d": {"electrons_per_atom": 8.2, "centre_eV": -2.96, "lower_mark_eV": -3.7, "upper_mark_eV": -1.8}}, "states_at_the_fermi_level_per_eV_per_atom": 0.51, "mean_states_per_eV_per_atom_in_ranges_from_the_fermi_level": {"−1.5 to 0 eV": 0.65, "−0.3 to 0 eV": 0.57, "0 to 0.3 eV": 0.48, "0 to 1.5 eV": 0.69}, "shares_at_the_fermi_level_percent": {"Sc 3d": 54, "Ir 5d": 7, "Ni 3d": 4, "the rest": 35}, "states_at_the_fermi_level_per_eV_per_atom_of_its_element": {"Sc 3d": 0.48, "Ni 3d": 0.13, "Ir 5d": 0.13}}, "ground_state": {"method": "r²SCAN", "program": "our DFT code", "energy_above_hull_meV_per_atom": 0, "magnetic_order": "none"}, "notes_on_the_results": {"notes": ["Within 1.5 eV of the Fermi level the density of states, per eV and atom and averaged over about 0.1 eV, is highest (1.55) at the lower end of that range. Within 1.5 eV of the Fermi level it is lowest (0.29) at −0.60 eV."]}, "run_times": {"this_property": ["Our DFT code, r²SCAN single point with density of states (7 atoms, 9×9×9 k-mesh, 17×17×17 k-mesh for the density of states): 21 s on 16 vCPUs (AMD EPYC)."]}}